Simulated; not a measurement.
{"formula": "AlP", "crystal": "AlP", "space_group": "F-43m", "property": "how much a point defect lowers the lattice thermal conductivity", "of": {"defect": "Si on P's site", "site": "4c (0.25, 0.25, 0.25)", "charge": 1, "unpaired_electrons": 0, "masses_amu": {"Si": 28.1, "P": 31.0}, "1e20_per_cm3_as_percent_of_the_atoms": 0.2}, "method": {"programs": "VASP 6.6.1, with our own scripts for the relaxations and force constants", "steps": ["The defect's spin and starting structure were taken from a separate search of ours in VASP, among several structures.", "The aim was to relax it in r²SCAN in supercells of 64 and 216 sites, and in HSE06 and PBEsol in 64, in a uniform background charge, and to take its force constants from moving the nearby atoms by ±0.02 Å, for its scattering of phonons. The runs have a cutoff of 420 eV and one k-point, away from Γ, but for r²SCAN's relaxation in the small supercell, which has 4 symmetric ones."], "sites_in_the_supercells": {"small": 64, "large": 216}}, "no_result": "Relaxed in r²SCAN, in the small supercell with 4 symmetric k-points, its highest filled level lies only 0.04 eV below the lowest empty one of that spin. Its vibrations would then mix those levels, which force constants don't describe.", "structure": {"host": {"cell_in_Å": {"r²SCAN": {"a": 5.473}, "HSE06": {"a": 5.47}, "PBEsol": {"a": 5.471}}, "sites_in_r²SCAN": [["Al", "4a", 0.0, 0.0, 0.0], ["P", "4c", 0.25, 0.25, 0.25]], "starting_structure": "a measured one from the Crystallography Open Database"}}, "notes": ["VASP prints its BRMIX warning once in a charged cell's first, rough run, since that starts from neutral atoms' density. That one is harmless."], "run_times": ["r²SCAN relaxation in VASP (64 atoms): 283 s on 32 vCPUs (AMD EPYC)."]}